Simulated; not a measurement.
{"formula": "ErPt2Sn", "space_group": "P6_3/mmc", "property": "relaxed structure and formation energy", "method": {"name": "r²SCAN", "program": "our DFT code", "known_error": "On compounds of trivalent lanthanides with 4f in the core in our tests, it missed measured volumes by 1.5% and five formation enthalpies by 0.1 eV per atom on average. Its competing phases and elements may have used one too. Put on one zero, their energies agreed within 0.13 meV per atom in nine of ten, but about one magnetic run in fifty ended in another state."}, "notes": ["A learned potential took the relaxation's first steps, and DFT finished it. No distortion of lower symmetry was looked for, except any that an order of spins or orbitals brings, so the crystal may be unstable against one.", "The values with spin–orbit coupling rest on a further run, with no atom moved. All the others leave it out. In our tests on six compounds, our DFT code and VASP differed by 0.01 eV per atom on average in the coupling's effect on the formation energy. The coupling's change in the states at the Fermi level is from a coarse mesh of k-points, which in our tests left it up to 0.06 per eV per atom off.", "The hull is built from a list of measured and predicted phases of these elements, in the same method. Most of those were relaxed by a learned potential and then loosely by DFT, which in a few left the potential's cell as it was.", "The states at the Fermi level are averaged over about 0.1 eV.", "The formation energy is relative to hcp Er (taken without spin, though weak 5d moments would lower it by about 20 meV per atom), fcc Pt and grey Sn.", "Er is calculated as trivalent, with its 4f electrons held in the core, so their moment and levels are left out. Its PAW file is pslibrary's, regenerated with an added f projector that was set by agreement with VASP.", "Holding 4f in the core leaves false steps in formation energy from one lanthanide to the next. The energy above the hull mostly cancels these steps. r²SCAN puts grey tin, the reference for Sn, about 0.1 eV per atom too far below white tin, the metal (against the real difference in Mehl et al., arXiv:2010.07168). So a metal's formation energy can be about 0.1 eV too high for each Sn atom, as our fit to measured intermetallics also finds, with a wide scatter. That changes its energy above the hull only where elemental Sn is a competing phase. A frozen 4f shell overstates the lanthanides' contraction. In our r²SCAN tests against measured cells, insulators' volumes were typically 2% too large with Pr or Nd and 1 to 2% too small with Dy to Tm, against 0.5% too large with Y, La or Lu.", "Its values with spin–orbit coupling are our DFT code's without it, plus the changes that VASP finds in r²SCAN, since our DFT code can't add it with our PAW files that hold 4f electrons in the core."], "values": {"formation_energy_eV_per_atom": -1.109, "energy_above_hull_meV_per_atom": 0, "band_gap_eV": 0.0, "states_at_fermi_level_per_eV_per_atom": 0.42, "unenhanced_sommerfeld_coefficient_mJ_per_K2_per_mol_of_atoms": 1.0, "density_g_per_cm3": 14.18, "volume_Å3_per_atom": 19.79, "magnetic_order_without_4f_moments": "none", "formation_energy_with_spin_orbit_eV_per_atom": -1.079, "band_gap_with_spin_orbit_eV": 0.0, "states_at_fermi_level_with_spin_orbit_per_eV_per_atom": 0.42, "dimensions_of_bonding": 3, "is_polar": false, "nearest_neighbours_Å": {"Pt–Sn": 2.72, "Er–Pt": 2.98}, "neighbours": {"Er": "8 Pt (6 at 2.98 and 2 at 3.05 Å) and 6 Sn at 3.44 Å", "Pt": "3 Sn at 2.72 Å, 4 Pt (1 at 2.89 and 3 at 3.06 Å) and 4 Er (3 at 2.98 and 1 at 3.05 Å)", "Sn": "6 Pt at 2.72 Å and 6 Er at 3.44 Å"}, "lowest_mixture_of_other_formulas": [{"formula": "ErPtSn", "space_group": "P-62m", "share_of_atoms": 0.5, "formation_energy_eV_per_atom": -1.195, "structure_is_from": "the Materials Project"}, {"formula": "ErPt3", "space_group": "Pm-3m", "share_of_atoms": 0.333, "formation_energy_eV_per_atom": -1.155, "structure_is_from": "the Materials Project"}, {"formula": "PtSn", "space_group": "P6_3/mmc", "share_of_atoms": 0.167, "formation_energy_eV_per_atom": -0.607, "structure_is_from": "the Materials Project"}], "energy_above_that_mixture_meV_per_atom": -25}, "measured": ["Measured at an unlisted temperature: a = 4.498 Å and c = 8.939 Å (Journal of the Less-Common Metals 102, 113, 1984; COD 1524782). The relaxed volume is 1.1% larger. In the measured cell, the relaxed fractional coordinates put every atom within 0.01 Å of its measured place.", "Measured: volume 19.58 Å³/atom (diffraction)."], "structure": {"cell": {"a": 4.506, "c": 9.004}, "sites": [["Er", "2c", "1/3", "2/3", 0.25], ["Pt", "4f", "1/3", "2/3", 0.5893], ["Sn", "2a", 0, 0, 0]], "relaxed_in": "r²SCAN", "before_relaxation": {"source": "a measured one from the Crystallography Open Database", "space_group": "P6_3/mmc", "cell": {"a": 4.498, "c": 8.939}, "sites": [["Er", "2c", "1/3", "2/3", 0.25], ["Pt", "4f", "1/3", "2/3", 0.59], ["Sn", "2a", 0, 0, 0]]}}, "notes_on_the_results": {"notes": ["Learned potentials relaxed some other structures of this formula and put them higher, and DFT didn't calculate them. The nearest is in space group Fm-3m, and is estimated to lie about 145 meV per atom higher.", "The relaxed crystal is itself among the listed phases, one from the Materials Project, and the Materials Project or the COD lists a sample in its space group.", "No lower state came from starting with parallel spins."]}, "run_times": {"relaxation_and_ground_state": ["Our DFT code, r²SCAN single point, 5 runs (8 atoms): from 4 s (256 k-points, light settings) to 15 s (726 k-points) on 4 vCPUs (AMD EPYC), summing to 51 s.", "Our DFT code, r²SCAN relaxation (8 atoms, 256 k-points, 4 steps): 13 s on 4 vCPUs (AMD EPYC).", "Our DFT code, r²SCAN single point with band energies (8 atoms, 405 k-points, bands at 147 k-points): 21 s on 4 vCPUs (AMD EPYC)."]}}